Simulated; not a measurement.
{"formula": "NbMnFeGe", "space_group": "F-43m", "property": "magnetocrystalline anisotropy and orbital moments", "method": {"name": "r²SCAN with spin–orbit coupling, in the projected form, by second variation, summed by tetrahedra", "program": "dft", "known_error": "On 20 ferromagnetic metals in our tests, given their measured structures and orders, it had the measured easy direction for 16 and the anisotropy constant within a factor of two for 10, but another order can reverse its sign. r²SCAN has no unique form for spins that can tilt. On 60 random magnets with small cells, in the DFT code but with smearing, older PAW data and coarser k-meshes, the spin–orbit part in its multicollinear form, which we trust less, differed from the projected form's by a median of 21%, and had the other sign for 6. In the projected form, second variation came within 10% of self-consistent runs for 56 of the 58 of those that had both."}, "notes": ["The anisotropy is for 0 K, and includes the dipolar energy. We haven't tested the orbital moments against measurements.", "The remaining notes are on the crystal's structure and ground state.", "r²SCAN puts the magnetic metals Cr, Fe and Co too low in energy beside many of their compounds, so one that has been made can seem unstable, most of all where that element is among its competing phases.", "r²SCAN can give a metal moments that are too large, or that the real one lacks, and can choose the wrong order."], "caution": "The crystal's structure or ground state is in some doubt; see the notes after the results.", "values": {"anisotropy_constant_MJ_per_m3": -0.28, "anisotropy_energy_meV_per_magnetic_atom": -0.048, "easy_plane_at_right_angles_to": "c", "direction_is_clear_of_the_k_point_error": true, "orbital_moments_μB": {"spins along c": {"Mn": 0.024, "Fe": 0.05}, "spins along a": {"Mn": 0.014, "Fe": 0.039}}}, "structure": {"cell": {"a": 6.023}, "sites": [["Nb", "4a", 0, 0, 0], ["Mn", "4c", 0.25, 0.25, 0.25], ["Fe", "4d", 0.75, 0.75, 0.75], ["Ge", "4b", 0.5, 0.5, 0.5]], "relaxed_in": "r²SCAN", "starting_structure": "a calculated one from the Open Quantum Materials Database"}, "ground_state": {"method": "r²SCAN", "program": "dft", "energy_above_hull_meV_per_atom": 267, "magnetic_order": "antiferromagnetic"}, "notes_on_the_results": {"notes": ["In the calculated order, spins are opposed in 1/3 of the Fe–Mn pairs at 3.01 Å and in 2/3 of the Fe–Fe pairs at 4.26 Å. The real crystal's pattern can be another.", "Spin–orbit coupling is added to the collinear state by second variation. In r²SCAN the spin moments within atomic spheres are Mn ±2.54, Fe ±2.15 μB. The magnetic atoms are taken to be those of Mn and Fe.", "The spins lie in the plane at right angles to c. Along c they cost 0.048 meV per magnetic atom more, so K = −0.283 MJ/m³, to within about 0.026 from the k-points and how they are summed. The order has less symmetry than the crystal, and this is for the domain whose spins are reversed by the shortest step along [011] and kept by that along [110].", "In meV per magnetic atom, the energy along a less that along c is made of +0.022 from spin–orbit coupling in second variation with smearing, −0.006 from removing the smearing and −0.064 from the dipolar fields between the atoms (without a sample's shape). Half the change in each element's spin–orbit energy is Nb +0.026, Mn −0.003, Fe −0.020, Ge +0.025. That splits what two elements cause together equally between them, and would add up to the first part if second order were exact.", "Orbital moments are means over a site's atoms, projected on orthogonalised (Löwdin) atomic orbitals, in second variation, and positive where parallel to the atom's spin.", "The dipolar part is summed over the spin density of the run without spin–orbit coupling. It leaves out each atom's field on itself, taking an atom to be all the points that lie nearest to it. With touching spheres as the atoms, it would be −0.062 meV per magnetic atom, in place of −0.064.", "In its projected form, r²SCAN sees the spin density only along the direction that is being tested, so a tilt of the spins away from that direction has no exchange field.", "The finest k-mesh has 3,456 points. The directions' energies are summed on it by tetrahedra, which have no smearing but converge more slowly with the k-mesh. The density, the spin and orbital moments and the elements' shares have a Gaussian smearing of 0.1 eV. The PAW data and the cutoff, of 561 eV, are the defaults of the DFT code.", "The remaining notes are on the crystal's structure and ground state.", "In its magnetic order, a distortion strains the crystal by up to 1.4%, which is averaged out in the structure that is given."]}, "run_times": {"this_property": ["r²SCAN single point (8 atoms, 432 k-points, spin-polarised): 24 s on 4 vCPUs (Intel Xeon).", "NumPy and SciPy, dipolar sum over the spin density: 3 s on 4 vCPUs (Intel Xeon).", "r²SCAN single point with force-theorem magnetic anisotropy, continued from the converged state (8 atoms, 432 k-points, 3,456-point k-mesh for the non-self-consistent bands, spin-polarised): 4.2 min on 4 vCPUs (Intel Xeon).", "Together these used 18 vCPU-minutes."]}}